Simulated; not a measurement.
{"fragment": "SiCl4", "formula": "SiCl4", "covered_by": "Mo*, 24 in the cell, or 17.7 a nm²", "face": "Mo₃Si(110)", "about": "Part of a network of reactions for the thermal atomic layer deposition of Mo3Si on itself. The slab was cut from the crystal at rev-vdW-DF2's lattice (a = 4.891 Å), and is 6.7 Å thick, with its lowest 44% of atoms held and Si outermost. In rev-vdW-DF2 it had the lowest surface energy of 15 endings of 5 low-index faces that aren't polar, each in its smallest cell, at chemical potentials midway between those of the film's equilibria with its two neighbouring solids. In rev-vdW-DF2's tests of this slab with Cl, CO and an adatom, a finer k-mesh than the energies' moved an energy of adsorption by up to 0.008 eV (0.5%), a wider cell (where the site was the same) by 0.005 eV (0.3%), and more held layers by 0.05 eV (3.1%), where the percentages are of those energies' mean size.", "method": "Plane-wave PAW DFT in our DFT code. rev-vdW-DF2 made the structures and vibrations, from starts that learned potentials proposed, and r²SCAN+rVV10, optB88-vdW and RPBE are single points on those structures. optB88-vdW is close kin to rev-vdW-DF2, so their agreement shows little. RPBE has no dispersion, so it binds large fragments too weakly, to the slab and to each other. A star marks what is adsorbed. Energies are electronic, with no zero-point energy unless they say so. PET-MAD ran with D3 dispersion. The slab is Mo48Si24, with its lowest 32 atoms held, in a cell of 1.35 nm² by 27.5 Å, with a dipole correction. Its k-mesh is 2×2 shifted for structures and 3×3 shifted for energies, which are extrapolated from a Gaussian smearing of 0.2 eV. Each energy had a search for lower electronic states. rev-vdW-DF2's also tested for a magnet, and the other methods have spin only where it found one. In a bond or a structure the slab's atoms are marked (s) and the layer's (l), and z is from the slab's highest atom under the layer alone. Atoms count as bonded within 1.22 times the sum of their covalent radii plus 0.1 Å, and hollows of different stacking aren't told apart. Wavenumbers are with the slab held still, so by the reduced mass the stretch of a bond to one of its atoms is too low, by up to about half where that atom is much the lighter. The layer is held still too, so the stretch of a heavy atom's bond to one of its light atoms can be several times too low. The layer serves as the surface. Its atoms stay near their places in the lowest arrangement found in which all touch the slab, and none of the slab's moves by over about 1.8 Å. Each energy is taken against that layer alone. Whatever the equation names is added to the whole layer. Whether such a layer would form, or last at a process's temperature, isn't tested here.", "the_layer_alone_in_rev-vdW-DF2": {"copies_by_their_bonds": {"Mo to 3 Mo and 3 Si": 8, "Mo to 2 Mo and 2 Si": 8, "Mo to 1 Si": 8}, "contacts_of_bonding_length_between_copies": {"Mo–Mo": 80}}, "known_errors": ["Against 9 binding energies of H, O and small molecules on Ru, Rh and Ir, derived from measurements, the mean absolute error was 0.33 eV (29% of the mean size) in rev-vdW-DF2, 0.49 (43%) in r²SCAN+rVV10, 0.33 (29%) in optB88-vdW and 0.29 (25%) in RPBE. In rev-vdW-DF2, all of them were too strong. RPBE's error is mostly that of NH₃ and two alkanes, which it binds too weakly or not at all. In rev-vdW-DF2, 7 differences between them of over 0.2 eV (0.61 on average) were 25% off, and 100% had the right sign. So rev-vdW-DF2 missed our pass mark (0.2 eV and 25%, with differences under 50% off and 85% right in sign). Trends between faces are barely tested. No measured case had a halogen, a precursor or a large ligand, or was on Mo or a compound.", "That check is of clean faces. Among spectators only two values were checked, water's binding among O on Ru and CO's barrier to burning among O on Rh (with 0.44 of a layer, against the measured 0.5), and the mean absolute error was 0.18 eV (20% of the mean size) in rev-vdW-DF2, 0.33 (37%) in r²SCAN+rVV10, 0.18 (21%) in optB88-vdW and 0.27 (30%) in RPBE. These are too few for a pass.", "A lower arrangement may exist. A fragment that is no step's reactant has seldom had such a start.", "Of 161 random states and tops on covered faces, a search twice as long from another seed found one lower by over 0.1 eV for 29 (18%), by 1.12 eV at most, and only a higher one for 25. It found one for 1 of the 2 that had none.", "In 14 random cases with no spin in the narrower cells, VASP's r²SCAN+rVV10 gave the saddles' heights over their two ends within 0.008 eV of this program's on average (1.0% of their mean size), and 0.04 eV at worst."], "search": "The learned potential PET-MAD relaxed 112 starts, and then 96 changes to the lowest. The starts brought the free molecule down onto the layer, so a lower form may lie behind a barrier. Another learned potential relaxed the lowest again, with more starts. DFT relaxed 3 of the proposed structures.", "reaction": "SiCl4(g) → SiCl4*", "its_energy_eV": {"covered": {"rev-vdW-DF2": -0.76, "r²SCAN+rVV10": -0.89, "optB88-vdW": -0.85, "RPBE": 0.0, "range": "0.89 eV, 142% of their mean size (0.13 eV without RPBE)", "signs": "too near zero to tell"}, "clean": {"rev-vdW-DF2": -0.43, "r²SCAN+rVV10": -0.47, "optB88-vdW": -0.54, "RPBE": 0.3}}, "rise_from_the_clean_face_eV": {"rev-vdW-DF2": -0.33, "r²SCAN+rVV10": -0.42, "optB88-vdW": -0.31, "RPBE": -0.3, "range": "0.12 eV, 35% of their mean size (0.11 eV without RPBE)", "signs": "agree"}, "in_rev-vdW-DF2": {"bonded": "Cl to 1 Mo", "bonded_on_the_clean_face": "no bond to the slab", "bonds_to_the_slab_Å": {"Cl4–Mo(l)": [2.56]}, "own_bonds_Å": {"Cl1–Si2": 2.03, "Si2–Cl3": 2.02, "Si2–Cl4": 2.12, "Si2–Cl5": 2.02}, "bader_charge_e": -0.11, "bader_charges_e": {"Cl1": -0.71, "Si2": 2.81, "Cl3": -0.73, "Cl4": -0.75, "Cl5": -0.73}, "work_function_eV": {"the_layer_alone": 4.19, "with_it": 3.81}, "wavenumbers_cm-1": "5 15 19 32 41 87 132 161 190 198 215 350 498 596 602", "structure_Å": "Cl1 0.00 0.00 8.12; Si2 0.39 0.54 6.20; Cl3 -0.37 2.37 5.78; Cl4 -0.62 -0.90 5.00; Cl5 2.37 0.43 5.79; Mo(l) -0.22 -0.35 2.54"}, "notes": ["SiCl4* is bound differently on the clean face (no bond to the slab), so the two faces' values are of unlike states."], "doubts": ["Some of these results are doubtful; see the notes after them."], "notes_on_the_results": {"doubts": ["In rev-vdW-DF2 2 of 3 starts of SiCl4* didn't stay as they were. The lowest of those became SiCl* + 3 Cl*, 7.10 eV below the given state, which may be short-lived.", "On PET-MAD 74 of 112 starts of SiCl4* broke up, so it may split as it lands. Its state is only the lowest that stayed whole."]}, "run_times": ["a search for a fragment's layers with the learned potential PET-MAD (100 atoms): 3,486 s on 16 vCPUs (AMD EPYC).", "anneals by molecular dynamics, and relaxations with a learned potential, and not DFT (96 atoms): 92 s on one shared H100.", "relaxations with a learned potential, and not DFT, 2 runs (96 to 101 atoms): 1 to 26 s each on one shared H100.", "rev-vdW-DF2 relaxation of a slab in our DFT code, 7 runs (96 to 101 atoms): 214 to 1,385 s each on 16 vCPUs (AMD EPYC, Intel Xeon).", "rev-vdW-DF2 single point on a slab in our DFT code, with a search for lower electronic states, 4 runs (96 to 101 atoms): 47 to 3,041 s each on 16 vCPUs (AMD EPYC, Intel Xeon).", "a search for a fragment's poses with the learned potential PET-MAD (101 atoms): 1,742 s on 16 vCPUs (Intel Xeon).", "r²SCAN+rVV10 single point on a slab in our DFT code, with a search for lower electronic states, 2 runs (96 to 101 atoms): 258 to 383 s each on 16 vCPUs (AMD EPYC, Intel Xeon).", "optB88-vdW single point on a slab in our DFT code, with a search for lower electronic states, 2 runs (96 to 101 atoms): 114 to 329 s each on 16 vCPUs (Intel Xeon).", "RPBE single point on a slab in our DFT code, with a search for lower electronic states, 2 runs (96 to 101 atoms): 61 to 116 s each on 16 vCPUs (AMD EPYC).", "rev-vdW-DF2 force constants of an adsorbate by finite differences in our DFT code (101 atoms): 2,377 s on 16 vCPUs (Intel Xeon)."]}